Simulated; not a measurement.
{"formula": "FeZn", "space_group": "Pmma", "property": "electric field gradients and quadrupole couplings", "method": {"name": "r²SCAN", "program": "dft", "known_error": "In our tests on 74 crystals, none a known magnet or with a U, 83 quadrupole couplings lay typically 10% from the measured ones, but small ones can be far off, and in four salts with nearly degenerate d orbitals Fe's Mössbauer splittings were mostly 1.6 to 3 times too large."}, "notes": ["The gradients are for atoms at rest. Vzz is the tensor's principal value of largest size. A coupling is the size of eQVzz/h, for the isotope's tabulated quadrupole moment Q (Stone, IAEA, INDC(NDS)-0833, 2021).", "The gradients are those of the magnetic state, whose order, uneven filling of the orbitals or slight distortion can give a site a gradient or an asymmetry that the structure's symmetry forbids. Where it makes a site's atoms differ, the largest is given. An NQR line leaves out the hyperfine field of that order, which would split it.", "The remaining notes are on the crystal's structure and ground state.", "r²SCAN puts the magnetic metals Cr, Fe and Co too low in energy beside many of their compounds, so one that has been made can seem unstable, most of all where that element is among its competing phases.", "r²SCAN can give a metal moments that are too large, or that the real one lacks, and can choose the wrong order."], "caution": "Some of these results are doubtful; see the notes after them.", "values": {"sites": {"Fe": {"Vzz_1e21_V_per_m2": 2.49, "asymmetry": 0.04}, "Zn": {"Vzz_1e21_V_per_m2": 2.04, "asymmetry": 0.36, "Vzz_axis": "along b (towards a neighbouring Zn)", "isotope": "67Zn", "quadrupole_coupling_size_MHz": 6.02, "highest_NQR_line_MHz": 1.76}}}, "structure": {"cell": {"a": 4.207, "b": 2.584, "c": 4.638}, "sites": [["Fe", "2e", 0.25, 0, 0.1457], ["Zn", "2f", 0.25, 0.5, 0.6595]], "relaxed_in": "r²SCAN", "starting_structure": "a calculated one from the Open Quantum Materials Database"}, "ground_state": {"method": "r²SCAN", "program": "dft", "energy_above_hull_meV_per_atom": 18, "magnetic_order": "antiferromagnetic"}, "notes_on_the_results": {"notes": ["At Fe, a coarser mesh of k-points may change the gradient by up to a quarter, or by 0.04 × 10²¹ V/m² where it is small.", "The remaining notes are on the crystal's structure and ground state.", "Another structure of this formula, one from the Materials Project in space group P4/mmm, lies 8 meV per atom below the crystal."]}, "run_times": {"this_property": ["r²SCAN single point with electric field gradients, 2 runs (8 atoms, spin-polarised): 24 s (1,760 k-points) and 42 s (3,864 k-points) on 16 vCPUs (AMD EPYC)."]}}